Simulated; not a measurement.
{"formula": "V2WMo", "space_group": "Fm-3m", "property": "optical response and colour of a metal", "method": {"name": "r²SCAN", "program": "dft", "known_error": "In our tests on 21 metals, its reflectance near 633 nm missed the measured one by 4 percentage points in the median, but by 19 to 28 in copper, TiN and AuAl₂, and in an earlier test by 38 in VN."}, "notes": ["The spectrum is that of independent particles, without local fields or spin–orbit coupling. The free electrons' damping isn't calculated, but taken as 0.1 eV. The transitions between bands are smeared by 0.1 eV, and their lifetimes, which would smooth peaks and dips, are left out.", "A reflectance is a flat surface's at normal incidence, and the colour is that of its mirror reflection in daylight. They and ε are means over polarisations. The film is free-standing and has that mean ε, and the sunlight is AM1.5G. The sphere is far smaller than the wavelength, and a value for a range is a mean over photon energy. The dip is the lowest clear local minimum from 390 to 750 nm, and its place is only rough.", "The lowest plasmon is taken as the first energy at which ε₁ rises through zero with an ε₂ under 2, or under 5 if that zero is sharp. The strongest peak of energy loss can lie far higher. Over 8 eV ε₁ often grazes zero, so the plasmon can be many eV wide, and another zero could have counted. Its energy hasn't been tested against measurement."], "values": {"unscreened_plasma_energy_of_free_electrons_eV": 7.75, "lowest_plasmon_eV": 11.35, "interband_onset_eV": null, "reflectance_percent": {"450 nm": 57, "550 nm": 58, "633 nm": 58, "650 nm": 58}, "permittivity_at_633_nm": {"ε1": 0.06, "ε2": 27}, "dip_in_reflectance": {"wavelength_nm": 400, "reflectance_percent": 54}, "interband_ε2": {"0.5 eV": 45, "0.75 eV": 30, "1 eV": 28, "1.25 eV": 25, "1.5 eV": 27, "2 eV": 26, "3 eV": 21, "5 eV": 18}, "colour_CIELAB": {"L*": 81, "a*": -1, "b*": 1, "C*": 1}, "sunlight_absorbed_by_an_opaque_piece_percent": 34, "daylight_through_a_10_nm_film_percent": 16, "absorption_of_a_small_sphere_in_water_um2_per_um3": {"400 to 700 nm": 10, "700 to 1350 nm": 4.4}, "mean_interband_ε2_from_800_to_2500_nm": 29}, "structure": {"cell": {"a": 6.123}, "sites": [["V", "8c", 0.25, 0.25, 0.25], ["W", "4a", 0, 0, 0], ["Mo", "4b", 0.5, 0.5, 0.5]], "relaxed_in": "r²SCAN", "starting_structure": "a calculated one from the Materials Project"}, "ground_state": {"method": "r²SCAN", "program": "dft", "energy_above_hull_meV_per_atom": 10, "magnetic_order": "none"}, "notes_on_the_results": {"notes": ["The mean ε₁ first rises through zero at 1.95 eV, but with an ε₂ of 27 that is too damped to count as a plasmon. The lowest zero that is sharp, or has little loss, is the plasmon at 11.35 eV.", "Up to 8 eV, the mean ε₂ of the transitions between bands has a local peak of 27 at 4.6 eV. It is already over 1 at 0.3 eV, the lowest energy that is looked at, so no onset is given. A clear window, in which it stays under 1 just above the plasmon, is looked for only where the plasmon lies under 5 eV.", "Between 0.5 and 5 eV, a small sphere of it in water absorbs with its most prominent peak at 4.16 eV, where its cross-section for each volume is 25 μm² per μm³ and ε is −1.5 + 18i. The sphere's plasmon needs ε₁ near −3.5 and a small ε₂."]}, "run_times": {"this_property": ["r²SCAN single point with independent-particle optics (4 atoms, 1,024 k-points, 39 empty bands, k·p interpolation between the k-points): 42 s on 4 vCPUs (AMD EPYC)."]}}